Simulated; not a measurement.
{"formula": "C9H4S4", "space_group": "C2/c", "property": "spin–orbit splittings at the band edges", "method": {"name": "r²SCAN with spin–orbit coupling", "program": "dft", "known_error": "In our tests on 11 semiconductors with no atom heavier than tellurium, r²SCAN's split-off energies were typically 5% under the measured ones (in Carrier and Wei, arXiv:cond-mat/0403409), while its gaps are usually too narrow, and its spin splittings have had only one test against measurement (Sakano et al., arXiv:1205.3005)."}, "notes": ["The bands, and so the gap, were made self-consistent with spin–orbit coupling, with no atom moved.", "The crystal has an inversion, which with time reversal keeps every level twofold, so no band's spins are split.", "Coordinates of k are in the reciprocal axes of the conventional cell.", "The remaining notes are on the crystal's structure and ground state.", "In a crystal of molecules, the gap in r²SCAN+rVV10 was typically 35 to 45% narrower than by G₀W₀ in our tests."], "values": {"r²SCAN_gap_without_the_coupling_eV": 2.13, "r²SCAN_gap_with_the_coupling_eV": 2.13, "valence_top_at": "near k = (0.92, 0.47, 0)", "conduction_bottom_at": "zone-boundary point k = (0.5, 0.5, 0)", "valence_spin_splitting_meV": 0, "valence_spin_splitting_coefficient_α_eV_Å": 0, "conduction_spin_splitting_meV": 0, "conduction_spin_splitting_coefficient_α_eV_Å": 0}, "structure": {"cell": {"a": 22.741, "b": 3.93, "c": 20.86, "beta": 104.09}, "sites": [["C", "8f", 0.0338, 0.1541, 0.4414], ["C", "8f", 0.0414, -0.0099, 0.3853], ["C", "8f", 0.0833, 0.2179, 0.4947], ["C", "8f", 0.0995, 0.1123, 0.8821], ["C", "8f", 0.1196, 0.2847, 0.8309], ["C", "8f", 0.1416, 0.1245, 0.4923], ["C", "8f", 0.1433, 0.4182, 0.2283], ["C", "8f", 0.1494, 0.04, 0.9359], ["C", "8f", 0.1811, 0.3346, 0.8455], ["H", "8f", 0.0112, 0.2323, 0.0562], ["H", "8f", 0.0026, 0.0596, 0.8444], ["H", "8f", 0.0767, 0.3436, 0.5387], ["H", "8f", 0.1798, 0.18, 0.5334], ["S", "8f", 0.0807, 0.4338, 0.7543], ["S", "8f", 0.1388, 0.25, 0.1548], ["S", "8f", 0.2115, 0.4679, 0.2877], ["S", "8f", 0.2183, 0.1766, 0.9217]], "relaxed_in": "r²SCAN+rVV10", "starting_structure": "a measured one from the Crystallography Open Database"}, "ground_state": {"method": "r²SCAN+rVV10", "program": "dft", "energy_above_hull_meV_per_atom": 206, "magnetic_order": "none"}, "notes_on_the_results": {"notes": ["Without the coupling, neither edge is a threefold level that lies clear of the other bands, so no split-off energy is given."]}, "run_times": {"this_property": ["r²SCAN single point, 2 runs (68 atoms): 6 s (12 k-points) and 11 s (60 k-points) on 16 vCPUs (AMD EPYC).", "r²SCAN single point with band energies, 2 runs (68 atoms, 12 k-points): 12 s (bands at 18 k-points) and 23 s (bands at 47 k-points) on 16 vCPUs (AMD EPYC).", "r²SCAN+SOC single point with band energies (68 atoms, 12 k-points, with a search for the band edges over many further k-points): 41 s on 16 vCPUs (AMD EPYC).", "Together these used 25 vCPU-minutes."]}}